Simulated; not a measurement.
{"formula": "Al2Te2Se", "space_group": "Imm2", "property": "surface energy and band edges", "of": {"face": "(1 1 0)", "termination": "Te, with Al at 0.74 Å beneath it as cut"}, "method": {"name": "r²SCAN+rVV10 on a slab, with HSE06 for the band edges that are marked so", "program": "dft", "known_error": "In our tests on ten faces, ionisation energies were on average 0.4 eV off in HSE06 and 0.8 in r²SCAN, and up to 1.1 and 1.7 too low (MgO), and seven faces' affinities 0.3 and 0.4 eV off on average, and up to 0.9 and 1.2; the surface energy is untested."}, "notes": ["The band edges are the crystal's own, and leave out the face's states in the gap.", "The cut breaks 5.3 Al–Te (2.66 Å) bonds per nm², for the two new faces together.", "The slab is bare and stoichiometric. A learned potential (PET-OMat) chose its cut and starting positions, from which r²SCAN+rVV10 relaxed it, with its middle held. A reconstruction may have been missed.", "The values leave out spin–orbit coupling.", "The remaining notes are on the crystal's structure and ground state.", "The gap in r²SCAN+rVV10 is typically 20 to 30% too narrow, by our tests."], "structure": {"cell": {"a": 4.132, "b": 12.202, "c": 5.91}, "sites": [["Al", "4d", 0, 0.1529, 0], ["Te", "4d", 0, 0.3427, 0.2169], ["Se", "2a", 0, 0, 0.2362]], "relaxed_in": "r²SCAN+rVV10", "starting_structure": "a calculated one, made by putting other elements into a structure from the Materials Project or the Crystallography Open Database and relaxing it with the learned potential PET-OMat", "slab": {"atoms": 30, "thickness_A": 23.5, "surface_cell": {"a": 5.91, "b": 7.09, "gamma": 114.6}}}, "values": {"surface_energy_J_per_m2": 0.5, "ionisation_energy_eV": 5.95, "electron_affinity_eV": 3.72, "ionisation_energy_hse06_eV": 6.27, "electron_affinity_hse06_eV": 3.57, "gap_at_face_eV": 2.12, "empty_surface_states_below_conduction_bottom_eV": 0.12, "tensile_surface_stress_averaged_over_directions_N_per_m": 0.2, "outer_atoms_move_out_from_slab_middle_A": {"Te": 0.16}}, "ground_state": {"method": "r²SCAN+rVV10", "program": "dft", "energy_above_hull_meV_per_atom": 22, "magnetic_order": "none"}, "run_times": {"this_property": ["The learned potential PET-OMat, first guess at the structure, which DFT may not use (5 atoms): 10 s on 4 vCPUs (AMD EPYC).", "The learned potential PET-OMat, screening and relaxations of candidate slabs, 3 runs (at most 128 atoms): from 24 s (1 face) to 3.0 min (14 faces) on 16 vCPUs (AMD EPYC), summing to 3.9 min.", "r²SCAN+rVV10 relaxation in a fixed cell, 2 runs (9 k-points, cell with vacuum): 49 s (25 atoms, 6 steps) and 83 s (20 atoms, 5 steps) on 4 vCPUs.", "r²SCAN+rVV10 relaxation in a fixed cell, 4 runs (cell with vacuum): from 13 s (15 atoms, 12 k-points, 5 steps) to 43 s (35 atoms, 9 k-points, 5 steps) on 16 vCPUs, summing to 1.8 min.", "r²SCAN+rVV10 single point, 9 runs: from 10 s (5 atoms, 112 k-points) to 55 s (20 atoms, 20 k-points, cell with vacuum) on 4 vCPUs, summing to 4.2 min.", "r²SCAN+rVV10 single point, 3 runs (cell with vacuum): from 16 s (25 atoms, 9 k-points) to 33 s (35 atoms, 16 k-points) on 16 vCPUs (Intel Xeon), summing to 73 s.", "r²SCAN+rVV10 single point with band energies, 3 runs (cell with vacuum): from 34 s (20 atoms, 20 k-points, bands at 33 k-points) to 92 s (35 atoms, 16 k-points, bands at 18 k-points) on 16 vCPUs (Intel Xeon), summing to 3.4 min.", "r²SCAN+rVV10 single point with band energies, 2 runs (5 atoms, bands at 1 k-point): 8 s (48 k-points) and 11 s (72 k-points) on 4 vCPUs (Intel Xeon).", "HSE06 single point with band energies (5 atoms, 72 k-points, bands at 2 k-points): 17 s on 16 vCPUs (AMD EPYC).", "HSE06 single point, 3 runs (9 k-points, cell with vacuum): from 21 s (15 atoms) to 87 s (25 atoms) on 16 vCPUs (Intel Xeon), summing to 3.0 min.", "Together these used 4.1 vCPU-hours.", "These runs were for 3 cuts of its faces together."]}}